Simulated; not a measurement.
{"formula": "CoNi14Al", "space_group": "Amm2", "property": "magnetic ground state among collinear orders", "method": {"name": "r²SCAN", "program": "dft", "known_error": "On metals of V to Ni other than oxides and halides in our tests, it told rightly whether a magnet has a net moment or is an antiferromagnet in 82 of 96, made strong magnets' net moments 14% too large on average, and gave moments to 13 of 22 that have no magnetic order. Its competing phases and elements may have used any of our builds. Put on one zero, their energies agreed within 0.13 meV per atom in nine of ten, but about one magnetic run in fifty ended in another state."}, "notes": ["The moments are spins alone, and a site's is that within a sphere whose radius is about 0.4 of its atom's shortest bond.", "A label such as Ni1 counts that element's sites, in the structure's order.", "Moments that are too large can reverse the polarisation's sign, as they do in iron.", "r²SCAN puts the magnetic metals Cr, Fe and Co too low in energy beside many of their compounds, so one that has been made can seem unstable, most of all where that element is among its competing phases.", "In our tests r²SCAN made most magnetic metals' net moments too large, a few by over half. A weak moment can be several times too large, and even a large one may not be real."], "caution": "Some of these results are doubtful; see the notes after them.", "values": {"magnetic_order": "ferromagnetic", "kind_of_order_is_decided_in_this_method": true, "net_moment_μB_per_formula_unit": 10.75, "magnetisation_T": 0.73, "site_moments_μB": {"Co": 1.81, "Ni1": 0.79, "Ni2": 0.72, "Ni3": 0.8, "Ni4": 0.68, "Ni5": 0.59, "Ni6": 0.79, "Ni7": 0.7, "Al": -0.05}, "spin_polarisation_at_fermi_level_percent": -67, "list_of_orders": [{"order": "parallel spins", "energy_meV_per_magnetic_atom": 0}, {"order": "spins opposed in all of the Co–Ni3 pairs at 2.45 Å, none of the Ni2–Ni6 pairs at 2.46 Å, none of the Ni4–Ni6 pairs at 2.46 Å and none of the Ni1–Ni6 pairs at 2.47 Å", "energy_meV_per_magnetic_atom": 41}, {"order": "spins opposed in none of the Co–Ni3 pairs at 2.45 Å, none of the Ni2–Ni6 pairs at 2.46 Å, half of the Ni4–Ni6 pairs at 2.46 Å and 1/4 of the Ni1–Ni6 pairs at 2.47 Å", "energy_meV_per_magnetic_atom": 48}]}, "structure": {"cell": {"a": 8.076, "b": 4.939, "c": 8.551}, "sites": [["Co", "2a", 0, 0, 0], ["Ni", "2b", 0.5, 0, 0.1692], ["Ni", "2b", 0.5, 0, 0.6699], ["Ni", "4c", 0.2491, 0, 0.837], ["Ni", "4c", 0.2512, 0, 0.3364], ["Ni", "4d", 0, 0.2492, 0.7514], ["Ni", "4e", 0.5, 0.2503, 0.4186], ["Ni", "8f", 0.25, 0.2489, 0.0863], ["Al", "2a", 0, 0, 0.5014]], "relaxed_in": "r²SCAN", "starting_structure": "a calculated one from the Alexandria database"}, "ground_state": {"method": "r²SCAN", "program": "dft", "energy_above_hull_meV_per_atom": 45}, "notes_on_the_results": {"notes": ["By their coarse meshes of k-points, the list's energies can be several meV off.", "The polarisation is averaged over about 0.1 eV, and is negative since it favours the minority spin.", "This is the lowest state found from 52 collinear starts. The list's distances and energies, per Co or Ni atom, are from rougher runs with fewer k-points, on the structure relaxed from parallel spins. With the two compared states relaxed and with the full k-points, the best other state lies 40 meV per Co or Ni atom higher. The list leaves out further states, from +51 up."]}}